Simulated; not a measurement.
{"step": "CH3C* → CH2C* + H*", "face": "CoSi(100)", "about": "Part of a network of reactions for the thermal atomic layer deposition of CoSi on itself. The slab was cut from the crystal at rev-vdW-DF2's lattice (a = 4.419 Å), and is 7.5 Å thick, with its lowest 50% of atoms held and Co and Si outermost. In rev-vdW-DF2 it had the lowest surface energy, by only 1 to 3%, of 29 endings of 6 low-index faces that aren't polar, each in its smallest cell, at chemical potentials midway between those of the film's equilibria with its two neighbouring solids. In rev-vdW-DF2's tests of this slab with Cl, CO and an adatom, a finer k-mesh than the energies' moved an energy of adsorption by up to 0.008 eV (0.5%), a wider cell (where the site was the same) by 0.005 eV (0.3%), and more held layers by 0.01 eV (0.7%), where the percentages are of those energies' mean size. The clean slab has no moment in rev-vdW-DF2, but r²SCAN+rVV10 has a magnetic state that is 20 meV an atom lower, which isn't used.", "method": "Plane-wave PAW DFT in our DFT code. rev-vdW-DF2 made the structures and vibrations, from starts that learned potentials proposed, and r²SCAN+rVV10, optB88-vdW and RPBE are single points on those structures. optB88-vdW is close kin to rev-vdW-DF2, so their agreement shows little, and RPBE has no dispersion, so it binds large fragments too weakly. A star marks what is adsorbed. Each fragment is alone in its cell on a clean face, where a film that grows is crowded and rough. Energies are electronic, with no zero-point energy unless they say so. The slab is Co48Si48, with its lowest 48 atoms held, in a cell of 1.17 nm² by 22.5 Å, with a dipole correction. Its k-mesh is 2×2 shifted for structures and 3×3 for energies, which are extrapolated from a Gaussian smearing of 0.2 eV. Each energy had a search for lower electronic states. rev-vdW-DF2's also tested for a magnet, and the other methods have spin only where it found one. Wavenumbers are with the slab held still, so by the reduced mass the stretch of a bond to one of its atoms is too low, by up to about half where that atom is much the lighter. Reactants and products are each at their lowest found, and apart, from runs that aren't among those timed here. Atoms count as bonded within 1.22 times the sum of their covalent radii plus 0.1 Å, and hollows of different stacking aren't told apart.", "search": "The learned potential PET-MAD began 18 scans and 40 guesses with the bonds half made, and refined the lowest, which it also tried at 24 other places. Another learned potential climbed from 32 copies of the lowest tops. DFT tried 4 of the lowest paths, and a lower one may exist. Moves between sites and conformers are taken to be faster than the step. One calculator jumped between all these structures, which is the likely cause of any warning on its trajectory's energy.", "known_errors": ["Against 15 barriers of small molecules on Ru, Rh, Ir and NiAl, derived from measurements (three are those of functionals that match molecular beams, one of them RPBE), the mean absolute error was 0.41 eV (46% of the mean size) in rev-vdW-DF2, 0.50 (55%) in r²SCAN+rVV10, 0.35 (39%) in optB88-vdW and 0.16 (18%) in RPBE. On average rev-vdW-DF2 put the 7 from the gas 0.56 eV (77%) too low, the 5 splittings on the surface 0.29 eV (31%) too low and the 3 recombinations 0.28 eV (22%) too high. In rev-vdW-DF2, 29 differences between them of over 0.2 eV (0.87 on average) were 58% off, and 86% had the right sign. So rev-vdW-DF2 missed our pass mark (0.2 eV and 25%, with differences under 50% off and 85% right in sign). RPBE met it. Trends between faces are barely tested. No measured case had a halogen, a precursor or a large ligand, or was on Mo or a silicide.", "A random 162 steps were searched again on PET-MAD alone, about three times as hard and from another seed. In rev-vdW-DF2 its top was over 0.1 eV lower (about 14% of a typical barrier) in 24, and that much higher in 11. Only 10 of the lower ones were converged saddles that lead to the products, and those were at most 0.5 eV lower.", "As a test of the program alone, VASP made r²SCAN+rVV10 single points on the same structures for 1099 steps of smaller fragments without spin. Its barriers differed from our DFT code's by a mean 0.004 eV (0.6% of their mean size), and by at most 0.03."], "outcome": "The top is a saddle that was converged on DFT's forces, with a negative curvature along its mode. DFT relaxations from its two sides gave the structures before and after it. Those could stop at 0.05 eV/Å, so either may be a shelf and no true minimum.", "top_above_the_reactants_eV": {"rev-vdW-DF2": 0.69, "r²SCAN+rVV10": 0.68, "optB88-vdW": 0.76, "RPBE": 0.84, "range": "0.16 eV, 22% of their mean size (0.08 eV without RPBE)"}, "reaction_energy_eV": {"rev-vdW-DF2": 0.36, "r²SCAN+rVV10": 0.42, "optB88-vdW": 0.41, "RPBE": 0.42, "range": "0.06 eV, 15% of their mean size (0.06 eV without RPBE)", "signs": "agree"}, "rates": {"about": "By transition-state theory, at kT/h over the highest in free energy of the top and the two sides, with no tunnelling, diffusion or count of equivalent paths. Where two fragments meet, a constant is per site, and is to be multiplied by both coverages. The adsorbate's atoms vibrate harmonically on a rigid slab, with imaginary modes and those under 50 cm⁻¹ raised to that, which understates the entropy of what is loosely bound.", "°C": [200, 300, 400], "forward": {"rev-vdW-DF2_zero_point_change_to_the_top_eV": -0.11, "rev-vdW-DF2_prefactor_over_the_top_at_300_°C_per_s": "2.0e+12", "log10_rate_constant_per_s": {"rev-vdW-DF2": [6.1, 7.2, 8.0], "r²SCAN+rVV10": [6.3, 7.4, 8.1], "optB88-vdW": [5.4, 6.6, 7.5], "RPBE": [4.6, 5.9, 6.9], "range": [1.7, 1.5, 1.2], "range_without_RPBE": [0.9, 0.8, 0.6]}}, "backward": {"rev-vdW-DF2_zero_point_change_to_the_top_eV": 0.01, "rev-vdW-DF2_prefactor_over_the_top_at_300_°C_per_s": "6.7e+12", "log10_rate_constant_per_s": {"rev-vdW-DF2": [9.2, 9.9, 10.3], "r²SCAN+rVV10": [10.0, 10.5, 10.9], "optB88-vdW": [9.0, 9.7, 10.2], "RPBE": [8.3, 9.1, 9.7], "range": [1.7, 1.4, 1.2], "range_without_RPBE": [1.0, 0.8, 0.7]}}}, "in_rev-vdW-DF2": {"apart": {"CH3C*": "C to 2 Co and 2 Si", "CH2C*": "C to 2 Co and 1 Si; C to 1 Co", "H*": "H to 1 Co and 1 Si"}, "along_the_path": {"before": {"eV_against_the_top_on_the_structures_mesh": -0.69, "parting_C2–H5_Å": 1.1, "bonded": "C to 2 Co and 2 Si"}, "top": {"eV_against_the_top_on_the_structures_mesh": 0.0, "parting_C2–H5_Å": 1.68, "bonded": "C to 1 Co and 2 Si; C to 1 Co; H to 1 Co"}, "after": {"eV_against_the_top_on_the_structures_mesh": -0.15, "parting_C2–H5_Å": 2.45, "bonded": "C to 1 Co and 2 Si; C to 1 Co; H to 1 Co"}}, "at_the_top": {"bonds_to_the_slab_Å": {"C1–Si(s)": [1.83, 1.91], "C1–Co(s)": [2.02], "C2–Co(s)": [2.11], "H5–Co(s)": [1.51]}, "own_bonds_Å": {"C1–C2": 1.44, "C2–H3": 1.1, "C2–H4": 1.1}, "bader_charge_e": -1.54, "bader_charges_e": {"C1": -1.5, "C2": -0.05, "H3": 0.05, "H4": 0.04, "H5": -0.07}, "work_function_eV": {"clean": 4.79, "with_it": 4.52}, "d_band_centre_of_the_bonded_atoms_when_clean_eV": -1.05, "largest_move_of_a_slab_atom_Å": 0.33, "wavenumbers_cm-1": "660i 215 272 418 437 522 610 878 1048 1072 1185 1435 1907 2985 3056", "structure_Å": "C1 0.00 0.00 0.63; C2 0.81 -0.13 1.82; H3 0.71 0.64 2.59; H4 1.03 -1.12 2.22; H5 2.33 0.50 1.51; Si(s) 0.20 -1.28 -0.77; Si(s) -0.41 1.69 0.03; Co(s) 1.92 0.27 0.07"}}, "run_times": ["a search for a fragment's poses with the learned potential PET-MAD (101 atoms): 328 s on 16 vCPUs (AMD EPYC).", "a search for a step's saddles with the learned potential PET-MAD (101 atoms): 1,014 s on 16 vCPUs (AMD EPYC).", "rev-vdW-DF2 search for a saddle and its ends in our DFT code, with the learned potential PET-MAD choosing the steps, 2 runs (101 atoms): 603 to 987 s each on 16 vCPUs (AMD EPYC).", "rev-vdW-DF2 relaxation of a slab in our DFT code (96 atoms): 26 s on 16 vCPUs (AMD EPYC).", "rev-vdW-DF2 single point on a slab in our DFT code, with a search for lower electronic states, 3 runs (96 to 101 atoms): 20 to 537 s each on 16 vCPUs (AMD EPYC).", "r²SCAN+rVV10 single point on a slab in our DFT code, with a search for lower electronic states, 2 runs (96 to 101 atoms): 140 to 305 s each on 16 vCPUs (AMD EPYC).", "optB88-vdW single point on a slab in our DFT code, with a search for lower electronic states, 2 runs (96 to 101 atoms): 38 to 84 s each on 16 vCPUs (AMD EPYC).", "RPBE single point on a slab in our DFT code, with a search for lower electronic states, 2 runs (96 to 101 atoms): 33 to 59 s each on 16 vCPUs (AMD EPYC).", "searches for saddles and their ends with a learned potential, and not DFT (101 atoms): 21 s on one shared H100.", "rev-vdW-DF2 force constants of an adsorbate by finite differences in our DFT code (101 atoms): 601 s on 16 vCPUs (AMD EPYC)."]}